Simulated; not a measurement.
{"material": "amorphous Zn₄₈Al₃₈Sn₁₄ oxide", "family": "amorphous oxide semiconductors", "design": {"base": "Zn", "second": "Sn", "second_percent": 14, "third": "Al", "third_percent": 38, "fourth": null, "fourth_percent": 0}, "nominal_atomic_percent": {"Al": 16.31, "O": 57.08, "Sn": 6.01, "Zn": 20.6}, "method": "One cell of this glass, which learned potentials quenched from the melt and DFT then relaxed. One cell's values scatter about the glass's. Springs kept the hot anions from pairing. So fast a quench leaves more disorder than a real glass has, and the composition may really crystallise or unmix. VASP then calculated the cells in r²SCAN+rVV10 at one k-point, without spin. A cell counts as relaxed if no force is over 0.15 eV/Å. A learned potential proposes how the ions follow a strain or a field, and directions in which it slides are pinned. That can leave one cell's modulus a fifth too high. The moduli are Voigt's averages, an upper bound. Neighbours are counted within 1.32 times the cation's usual distance to its three nearest anions, and their means are over the cations. The mean bond length averages each kind of bond's median. The formation energy is from the elements' crystals and molecules, whose runs had their own cutoff and k-meshes, with no correction. The electrons' responses are plain r²SCAN's. The spectrum is of independent electrons on a finer mesh, with the empty bands raised by HSE06's shift. Tauc's line is fitted where α is 30,000 to 200,000 per cm, and no gap is given where it ends well below the cells' lowest transitions. The index is at 633 nm, from ε∞ in a finite field, with that spectrum's dispersion.", "check_against_measurements": {"summary": "Against measurements on dense films and bulk glasses of oxides and oxynitrides, this method's mean error, and its root-mean-square error in a change, were: density 1% low and 5% (45 cases); Young's modulus 18% low and 21% (29 cases); index 1% high and 3% (34 cases); dielectric constant κ 3% low and 37% (76 cases); Tauc gap 13% low and 23% (31 cases, and 1 with no value). Over amorphous materials of all sorts, they were 1% high and 2% for 50 bond lengths, and 1% high and 13% for 53 coordination numbers. No formation energy or thermal conductivity was compared.", "properties": {"density": {"bar": "met", "least_change_taken_as_resolved": "12%"}, "Young's modulus": {"bar": "missed, with an error in a change of 21% (23% among films), against a bar of 11% and 64% for predicting no change", "least_change_taken_as_resolved": "26%"}, "refractive index": {"bar": "missed, with an error in a change of 4.1% among films, against a bar of 3.5% and 19% for predicting no change", "least_change_taken_as_resolved": "7%"}, "dielectric constant κ": {"bar": "missed, with an error in a change of 37% (45% among films), against a bar of 15% and 90% for predicting no change", "least_change_taken_as_resolved": "57%"}, "mean bond length": {"bar": "missed, with an error in a change of 2.7% among films, against a bar of 2% and 22% for predicting no change", "least_change_taken_as_resolved": "4%"}, "mean coordination number": {"bar": "missed, with an error in a change of 13% (15% among films), against a bar of 10% and 69% for predicting no change", "least_change_taken_as_resolved": "17%"}}}, "atoms_in_the_cell": {"Al": 16, "O": 57, "Sn": 6, "Zn": 21}, "density_g_per_cm3": 4.826, "youngs_modulus_gpa": 106.307, "mean_coordination": 4.465, "mean_bond_length_angstrom": 1.928, "formation_energy_ev_per_atom": -2.246, "static_dielectric_constant": 12.496, "refractive_index": 1.88, "bulk_modulus_gpa": 103.237, "shear_modulus_gpa": 40.014, "electronic_dielectric_constant": 3.421, "hse06_gap_between_levels_at_gamma_ev": 3.232, "failures": [], "structure_from_the_learned_potential": {"cubic_cell_side_angstrom": 10.574, "positions_angstrom": {"Al": [[7.613, 9.473, 1.307], [0.714, 6.234, 9.627], [3.735, 5.648, 9.254], [5.369, 0.569, 6.549], [5.058, 3.998, 2.505], [6.502, 1.129, 9.601], [5.866, 4.74, 7.543], [4.067, 10.244, 9.039], [1.308, 1.462, 8.908], [8.124, 8.02, 7.782], [2.202, 9.842, 6.57], [6.969, 6.18, 3.405], [0.26, 8.432, 1.123], [0.394, 4.195, 7.177], [2.767, 4.064, 4.5], [8.127, 2.527, 7.104]], "O": [[6.767, 1.401, 5.786], [9.326, 1.624, 3.244], [6.385, 2.787, 2.664], [3.69, 0.946, 2.268], [10.277, 4.506, 5.506], [5.557, 0.404, 8.331], [2.468, 5.413, 3.415], [7.621, 2.188, 8.786], [7.551, 4.641, 4.079], [1.755, 2.666, 4.208], [1.444, 2.313, 0.174], [10.256, 4.996, 10.342], [8.686, 7.318, 9.293], [3.644, 9.462, 7.53], [9.319, 1.827, 5.997], [5.345, 1.709, 0.191], [1.113, 8.49, 6.989], [9.024, 9.467, 7.495], [5.517, 5.669, 2.515], [3.798, 3.849, 1.317], [0.493, 6.86, 1.878], [3.409, 6.831, 7.973], [0.721, 7.179, 4.725], [3.045, 1.087, 9.314], [10.11, 4.24, 2.614], [0.109, 0.327, 9.566], [2.307, 4.691, 6.11], [2.294, 10.078, 4.832], [9.337, 3.753, 7.861], [3.372, 7.842, 2.337], [1.214, 9.571, 2.143], [8.966, 2.703, 0.577], [9.344, 9.334, 1.472], [8.582, 7.001, 3.263], [4.371, 4.198, 8.371], [4.975, 6.369, 10.25], [2.298, 5.706, 10.266], [7.795, 5.31, 0.731], [6.687, 8.036, 1.015], [8.496, 7.003, 6.32], [3.378, 7.528, 5.352], [7.014, 5.065, 8.838], [4.081, 9.435, 10.568], [5.579, 9.536, 5.838], [1.403, 3.018, 8.022], [9.51, 9.828, 4.617], [6.896, 10.301, 2.753], [0.657, 7.973, 10.044], [7.486, 0.077, 0.019], [3.966, 1.577, 6.152], [0.662, 5.84, 7.886], [1.243, 0.524, 7.29], [4.436, 3.664, 4.17], [6.064, 7.42, 4.244], [5.546, 5.988, 6.421], [6.391, 7.996, 8.226], [6.982, 3.781, 6.559]], "Sn": [[4.905, 7.814, 6.812], [8.529, 4.06, 9.717], [6.933, 6.728, 10.043], [1.947, 6.701, 6.56], [3.387, 2.124, 0.525], [9.434, 7.884, 4.832]], "Zn": [[0.058, 9.154, 8.638], [0.492, 5.464, 3.765], [4.266, 6.652, 3.782], [3.208, 3.006, 7.268], [8.385, 5.081, 5.794], [2.386, 6.053, 1.586], [8.303, 3.259, 2.49], [3.02, 9.807, 1.542], [2.999, 1.213, 4.335], [10.425, 2.749, 4.5], [0.304, 3.484, 1.032], [8.133, 0.809, 4.553], [6.219, 3.187, 4.809], [9.403, 5.904, 1.613], [10.077, 0.153, 6.519], [9.219, 0.917, 10.468], [2.095, 8.467, 3.807], [6.174, 9.23, 4.09], [4.715, 7.815, 0.923], [5.723, 1.097, 2.03], [10.28, 0.026, 2.817]]}}, "structure_relaxed_by_dft": {"cubic_cell_side_angstrom": 10.567, "positions_angstrom": {"Al": [[7.611, 9.46, 1.304], [0.71, 6.223, 9.621], [3.727, 5.638, 9.253], [5.373, 0.574, 6.534], [5.057, 4.009, 2.496], [6.498, 1.126, 9.587], [5.857, 4.717, 7.55], [4.064, 10.24, 9.022], [1.315, 1.457, 8.894], [8.111, 8.012, 7.784], [2.21, 9.839, 6.561], [6.959, 6.177, 3.443], [0.268, 8.429, 1.124], [0.395, 4.196, 7.166], [2.762, 4.065, 4.494], [8.129, 2.514, 7.098]], "O": [[6.77, 1.39, 5.768], [9.321, 1.628, 3.226], [6.379, 2.8, 2.656], [3.704, 0.956, 2.268], [10.269, 4.51, 5.5], [5.55, 0.412, 8.314], [2.459, 5.419, 3.419], [7.639, 2.167, 8.78], [7.545, 4.638, 4.1], [1.757, 2.666, 4.195], [1.446, 2.293, 0.183], [10.252, 4.981, 10.332], [8.678, 7.3, 9.29], [3.637, 9.442, 7.528], [9.323, 1.831, 5.992], [5.347, 1.734, 0.177], [1.117, 8.493, 6.985], [9.017, 9.453, 7.478], [5.525, 5.679, 2.519], [3.792, 3.863, 1.308], [0.492, 6.859, 1.885], [3.407, 6.812, 7.964], [0.702, 7.183, 4.734], [3.052, 1.1, 9.291], [10.102, 4.247, 2.608], [0.111, 0.32, 9.541], [2.292, 4.682, 6.106], [2.31, 10.064, 4.823], [9.324, 3.768, 7.844], [3.369, 7.838, 2.334], [1.218, 9.569, 2.143], [8.963, 2.698, 0.572], [9.341, 9.325, 1.456], [8.562, 7.005, 3.268], [4.362, 4.182, 8.38], [4.968, 6.364, 10.242], [2.29, 5.692, 10.258], [7.787, 5.295, 0.736], [6.681, 8.026, 1.011], [8.484, 6.993, 6.327], [3.373, 7.511, 5.35], [6.999, 5.049, 8.844], [4.086, 9.447, 10.562], [5.569, 9.53, 5.836], [1.391, 3.023, 8.028], [9.508, 9.832, 4.604], [6.896, 10.289, 2.748], [0.667, 7.959, 10.041], [7.468, 0.07, 0.018], [3.976, 1.587, 6.139], [0.654, 5.839, 7.88], [1.263, 0.542, 7.269], [4.433, 3.681, 4.16], [6.057, 7.415, 4.294], [5.546, 5.97, 6.43], [6.381, 7.991, 8.224], [6.963, 3.754, 6.57]], "Sn": [[4.906, 7.8, 6.797], [8.532, 4.055, 9.708], [6.926, 6.712, 10.043], [1.94, 6.696, 6.555], [3.391, 2.128, 0.522], [9.408, 7.894, 4.842]], "Zn": [[0.066, 9.13, 8.629], [0.476, 5.473, 3.767], [4.256, 6.646, 3.781], [3.2, 2.995, 7.268], [8.377, 5.065, 5.828], [2.382, 6.024, 1.583], [8.292, 3.271, 2.479], [3.034, 9.802, 1.563], [3.0, 1.21, 4.32], [10.413, 2.759, 4.482], [0.304, 3.469, 1.036], [8.128, 0.804, 4.536], [6.209, 3.183, 4.808], [9.388, 5.909, 1.617], [10.079, 0.157, 6.521], [9.208, 0.913, 10.443], [2.074, 8.452, 3.804], [6.152, 9.227, 4.079], [4.709, 7.818, 0.917], [5.744, 1.103, 2.013], [10.275, 0.037, 2.799]]}}, "run_times": ["melt and quench on the learned potential PET-MAD-S 1.6 (with VASP's single points, to correct its pressure), 6 runs (98 to 100 atoms): 2,254 to 7,381 s each on 16 vCPUs (AMD EPYC, Intel Xeon).", "r²SCAN+rVV10 relaxation in VASP, 6 runs (98 to 100 atoms): 510 to 1,682 s each on 16 vCPUs (AMD EPYC, Intel Xeon).", "r²SCAN response to a field in VASP, 4 runs (98 to 100 atoms): 1,244 to 2,289 s each on 16 vCPUs (AMD EPYC, Intel Xeon).", "r²SCAN+rVV10 force constants in VASP, 4 runs (98 to 100 atoms): 633 to 1,432 s each on 16 vCPUs (AMD EPYC).", "r²SCAN+rVV10 elastic constants in VASP, 6 runs (98 to 100 atoms): 1,764 to 3,146 s each on 16 vCPUs (AMD EPYC, Intel Xeon).", "HSE06 levels in VASP, 4 runs (98 to 100 atoms): 141 to 216 s each on 16 vCPUs (AMD EPYC, Intel Xeon).", "r²SCAN optical spectrum in VASP, 4 runs (98 to 100 atoms): 1,341 to 2,656 s each on 16 vCPUs (AMD EPYC)."]}